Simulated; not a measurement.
{"formula": "Ba4LaTiNb3O15", "space_group": "P3m1", "property": "spin–orbit splittings at the band edges", "method": {"name": "r²SCAN with spin–orbit coupling", "program": "dft", "known_error": "In our tests on 11 semiconductors with no atom heavier than tellurium, r²SCAN's split-off energies were typically 5% under the measured ones (in Carrier and Wei, arXiv:cond-mat/0403409), while its gaps are usually too narrow, and its spin splittings have had only one test against measurement (Sakano et al., arXiv:1205.3005)."}, "notes": ["The bands, and so the gap, were made self-consistent with spin–orbit coupling, with no atom moved.", "Coordinates of k are in the reciprocal axes of the conventional cell.", "The remaining notes are on the crystal's structure and ground state.", "In a wide-gap oxide of Ti, V, Nb, Ta, Mo or W, the gap in r²SCAN is typically 0 to 15% below the measured edge of absorption, by our tests."], "caution": "Some of these results are doubtful; see the notes after them.", "structure": {"cell": {"a": 5.74, "c": 11.538}, "sites": [["Ba", "1a", 0, 0, 0], ["Ba", "1a", 0, 0, 0.3754], ["Ba", "1b", "1/3", "2/3", 0.5874], ["Ba", "1c", "2/3", "1/3", 0.7924], ["La", "1b", "1/3", "2/3", 0.2362], ["Ti", "1b", "1/3", "2/3", 0.9057], ["Nb", "1a", 0, 0, 0.6933], ["Nb", "1c", "2/3", "1/3", 0.1094], ["Nb", "1c", "2/3", "1/3", 0.4725], ["O", "3d", 0.1651, 0.8349, 0.7879], ["O", "3d", 0.4958, 0.5042, 0.9874], ["O", "3d", 0.5002, 0.4998, 0.3921], ["O", "3d", 0.8316, 0.1684, 0.1847], ["O", "3d", 0.8343, 0.1657, 0.5889]], "relaxed_in": "r²SCAN", "starting_structure": "a calculated one from the Alexandria database"}, "values": {"r²SCAN_gap_without_the_coupling_eV": 3.18, "r²SCAN_gap_with_the_coupling_eV": 3.16, "valence_top_at": "A", "conduction_bottom_at": "near k = (0.01, 0.01, 0)", "valence_spin_splitting_meV": 0, "valence_spin_splitting_coefficient_α_eV_Å": "under 0.05", "conduction_spin_splitting_meV": 9, "conduction_spin_splitting_coefficient_α_eV_Å": 0.14}, "ground_state": {"method": "r²SCAN", "program": "dft", "energy_above_hull_meV_per_atom": 40, "magnetic_order": "none"}, "notes_on_the_results": {"notes": ["Without the coupling, the conduction edge at Γ has three levels within 26 meV. With it, the second pair of levels there lies 26 meV higher than the first, and the third 88 meV higher. The closest fit to one threefold level has a split-off energy of 72 meV, with the reverse of the coupling's sign in p orbitals. That doesn't count as a value, since they may be unrelated f levels of La.", "Without the coupling, the valence edge isn't a threefold level that lies clear of the other bands, so it gets no split-off energy.", "Spins at the valence edge: the band's two branches lie within 1 meV of each other. Near A they have no splitting that is linear in k, or one with a coefficient under 0.05 eV Å. The fit gives about 0.010, which is too small to be resolved here.", "Spins at the conduction edge: the band's two branches lie 8.8 meV apart. The edge lies 0.030 Å⁻¹ from Γ, where time reversal makes them meet, and 1.1 meV lower than the band there. Near Γ they part by 2αk, with a linear coefficient α of 0.14 eV Å across [0 0 1] and next to nothing along it. The spins circle round the point at right angles to k, in Rashba's pattern. Their component along any one axis makes up at most 50% of their squared length, with each direction of k weighted by its splitting squared. Rashba's pattern makes up 100% of the spins' squared length, with the same weights.", "The remaining notes are on the crystal's structure and ground state.", "Another structure of this formula, one from the Materials Project in space group P3m1 too but with its atoms arranged differently, lies 25 meV per atom below the crystal."]}, "run_times": {"this_property": ["r²SCAN+SOC single point with band energies (24 atoms, 36 k-points, with a search for the band edges over many further k-points): 88 s on 16 vCPUs (AMD EPYC)."]}}